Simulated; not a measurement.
{"formula": "C13H7F4N", "space_group": "Pc", "property": "spin–orbit splittings at the band edges", "method": {"name": "r²SCAN with spin–orbit coupling", "program": "dft", "known_error": "In our tests on 11 semiconductors with no atom heavier than tellurium, r²SCAN's split-off energies were typically 5% under the measured ones (in Carrier and Wei, arXiv:cond-mat/0403409), while its gaps are usually too narrow, and its spin splittings have had only one test against measurement (Sakano et al., arXiv:1205.3005)."}, "notes": ["The bands, and so the gap, were made self-consistent with spin–orbit coupling, with no atom moved.", "Coordinates of k are in the reciprocal axes of the conventional cell.", "The remaining notes are on the crystal's structure and ground state.", "In a crystal of molecules, the gap in r²SCAN+rVV10 was typically 35 to 45% narrower than by G₀W₀ in our tests."], "structure": {"cell": {"a": 4.469, "b": 9.947, "c": 11.995, "beta": 109.74}, "sites": [["C", "2a", 0, 0.0134, 0], ["C", "2a", 0.0096, 0.1032, 0.9118], ["C", "2a", 0.0184, 0.4666, 0.4574], ["C", "2a", 0.049, 0.3835, 0.3686], ["C", "2a", 0.2186, 0.4528, 0.5731], ["C", "2a", 0.2294, 0.0312, 0.1127], ["C", "2a", 0.2375, 0.2033, 0.9332], ["C", "2a", 0.2771, 0.2851, 0.393], ["C", "2a", 0.4548, 0.1324, 0.1338], ["C", "2a", 0.4517, 0.354, 0.599], ["C", "2a", 0.4625, 0.2199, 0.0439], ["C", "2a", 0.4829, 0.2699, 0.51], ["C", "2a", 0.7293, 0.1677, 0.5416], ["H", "2a", 0.1896, 0.5182, 0.6408], ["H", "2a", 0.2346, 0.0353, 0.6848], ["H", "2a", 0.2966, 0.2198, 0.3235], ["H", "2a", 0.6112, 0.3416, 0.6893], ["H", "2a", 0.6305, 0.1422, 0.2215], ["H", "2a", 0.6391, 0.2982, 0.0585], ["H", "2a", 0.8815, 0.1684, 0.6345], ["N", "2a", 0.762, 0.0839, 0.4655], ["F", "2a", 0.2307, 0.2843, 0.8423], ["F", "2a", 0.7878, 0.4407, 0.9278], ["F", "2a", 0.7921, 0.0952, 0.8031], ["F", "2a", 0.8459, 0.4017, 0.2577]], "relaxed_in": "r²SCAN+rVV10", "starting_structure": "a measured one from the Crystallography Open Database"}, "values": {"r²SCAN_gap_without_the_coupling_eV": 2.43, "r²SCAN_gap_with_the_coupling_eV": 2.43, "valence_top_at": "zone-boundary point k = (0.5, 0.5, 0)", "conduction_bottom_at": "zone-boundary point k = (0.5, 0, 0)", "valence_spin_splitting_meV": 0, "valence_spin_splitting_coefficient_α_eV_Å": "under 0.05", "conduction_spin_splitting_meV": 0, "conduction_spin_splitting_coefficient_α_eV_Å": "under 0.05"}, "ground_state": {"method": "r²SCAN+rVV10", "program": "dft", "energy_above_hull_meV_per_atom": 363, "magnetic_order": "none"}, "notes_on_the_results": {"notes": ["Without the coupling, neither edge is a threefold level that lies clear of the other bands, so no split-off energy is given.", "Spins at the valence edge: the band's two branches lie within 1 meV of each other. Near the zone-boundary point k = (0.5, 0.5, 0) they have no splitting that is linear in k, or one with a coefficient under 0.05 eV Å.", "Spins at the conduction edge: the band's two branches lie within 1 meV of each other. Near the zone-boundary point k = (0.5, 0, 0) they have no splitting that is linear in k, or one with a coefficient under 0.05 eV Å."]}, "run_times": {"this_property": ["r²SCAN single point, 2 runs (50 atoms): 6 s (20 k-points) and 18 s (84 k-points) on 16 vCPUs (Intel Xeon).", "r²SCAN single point with band energies, 3 runs (50 atoms, 20 k-points): from 15 s (bands at 36 k-points) to 27 s (bands at 76 k-points) on 16 vCPUs (Intel Xeon), summing to 57 s.", "r²SCAN+SOC single point with band energies (50 atoms, 20 k-points, with a search for the band edges over many further k-points): 3.0 min on 16 vCPUs (Intel Xeon).", "Together these used 69 vCPU-minutes."]}}